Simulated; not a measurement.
{"formula": "La3CuGeSe7", "space_group": "P6_3", "property": "each d shell's own U and V, and the gap and moments with them", "method": {"name": "linear response for U and V, starting from the crystal as relaxed in r²SCAN+rVV10", "program": "dft", "settings": {"element": "Cu"}, "run_in": "PBEsol+U+V", "as_run": ["Linear response in the DFT code, in PBEsol, gives this crystal no U. Cu has a full d shell, with every orbital at least 96% filled, and a full shell barely responds to a shift of its levels, so that a U from it would mean nothing."], "in_general": "U, the repulsion within a d shell, and V, that with the ligands' p shells, come from their occupations' response to shifted levels, self-consistently in PBEsol, on the ground state's structure and magnetic order. A U belongs to its functional and orbitals, here the 2+ ions'. Gaps missed measured ones by 0.7 eV on average. A 3d oxide's valence top can be falsely O p, as in LiCoO₂. The DFT code calculates the states, their responses and each U and V. Our own scripts take means, gaps and orbitals' shares from its outputs, and the middle of any V that it gives only as a range."}, "structure": {"cell": {"a": 10.718, "c": 6.154}, "sites": [["La", "6c", 0.1306, 0.3562, 0], ["Cu", "2a", 0, 0, 0.0274], ["Ge", "2b", "1/3", "2/3", 0.4147], ["Se", "2b", "1/3", "2/3", 0.7924], ["Se", "6c", 0.0926, 0.2524, 0.5165], ["Se", "6c", 0.1006, 0.5797, 0.2644]], "relaxed_in": "r²SCAN+rVV10", "starting_structure": "a measured one from the Crystallography Open Database"}, "values": {"mean_U_by_linear_response_in_eV": null, "mean_V_to_the_ligands_by_linear_response_in_eV": null, "band_gap_by_PBEsol+U+V_in_eV": null, "largest_moment_of_an_atom_by_PBEsol+U+V_in_μB": null, "d_share_of_the_valence-band_top_by_PBEsol+U+V_in_%": null}, "notes_on_the_results": {"notes": ["Linear response in the DFT code, in PBEsol, gives this crystal no U. Cu has a full d shell, with every orbital at least 96% filled, and a full shell barely responds to a shift of its levels, so that a U from it would mean nothing."]}, "run_times": {"this_calculation": ["PBEsol+U+V ground state (24 atoms, 2×2×2 k-mesh): 10 s on 60 vCPUs (AMD EPYC)."]}}